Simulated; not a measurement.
{"formula": "Cr2NiIr", "space_group": "P4/mmm", "property": "relaxed structure and formation energy", "method": {"name": "r²SCAN", "program": "dft", "known_error": "On magnetic metals in our tests, it missed measured formation enthalpies by 0.08 eV per atom and volumes by 2% on average. Its competing phases and elements may have used any of our builds. Put on one zero, their energies agreed within 0.13 meV per atom in nine of ten, but about one magnetic run in fifty ended in another state."}, "notes": ["A learned potential took the relaxation's first steps, and DFT finished it. No distortion of lower symmetry was looked for, except any that an order of spins or orbitals brings, so the crystal may be unstable against one.", "The values with spin–orbit coupling rest on a further run, with no atom moved and the spins started along c. All the others leave it out.", "The hull is built from a list of measured and predicted phases of these elements, in the same method. Most of those were relaxed by a learned potential and then loosely by DFT, which in a few left the potential's cell as it was.", "In our tests the cohesive energies of 22 transition metals missed by 0.4 eV per atom on average, and a compound carries its elements' errors in proportion.", "The states at the Fermi level are averaged over about 0.1 eV.", "The formation energy is relative to antiferromagnetic bcc Cr, ferromagnetic fcc Ni and fcc Ir.", "Our list of phases has no other structure of this formula, so none was compared.", "r²SCAN puts the magnetic metals Cr, Fe and Co too low in energy beside many of their compounds, so one that has been made can seem unstable, most of all where that element is among its competing phases. In our tests, the formation energies of CoSb, Co₂P, Zr₂Co, HfCo₂, FeGe, FeSi and Cr₃Si lay about 0.1 to 0.2 eV per atom above measured ones, but those of Pt's alloys with Cr or Fe (CrPt₃, FePt, FePt₃ and Fe₃Pt) lay about as far below.", "r²SCAN can give a metal moments that are too large, or that the real one lacks, and can choose the wrong order.", "r²SCAN's large moments on Cr made several metals' volumes over 5% too large in our tests."], "values": {"formation_energy_eV_per_atom": -0.138, "energy_above_hull_meV_per_atom": 0, "cohesive_energy_eV_per_atom": 4.83, "band_gap_eV": 0.0, "states_at_fermi_level_per_eV_per_atom": 0.72, "unenhanced_sommerfeld_coefficient_mJ_per_K2_per_mol_of_atoms": 1.7, "density_g_per_cm3": 11.72, "volume_Å3_per_atom": 12.57, "magnetic_order": "antiferromagnetic", "kind_of_order_is_decided_in_this_method": true, "net_moment_μB_per_formula_unit": 0.0, "formation_energy_with_spin_orbit_eV_per_atom": -0.139, "band_gap_with_spin_orbit_eV": 0.0, "states_at_fermi_level_with_spin_orbit_per_eV_per_atom": 0.76, "dimensions_of_bonding": 3, "is_polar": false, "nearest_neighbours_Å": {"Cr–Cr": 2.61, "Ni–Ir": 2.61}, "neighbours": {"Cr": "4 Cr at 2.61 Å, 4 Ni at 2.61 Å and 4 Ir at 2.61 Å [cuboctahedron]", "Ni": "4 Ir at 2.61 Å and 8 Cr at 2.61 Å [cuboctahedron]", "Ir": "4 Ni at 2.61 Å and 8 Cr at 2.61 Å [cuboctahedron]"}, "shortest_distances_of_other_pairs_Å": {"Ni–Ni": 3.68, "Ir–Ir": 3.68}, "lowest_mixture_of_other_formulas": [{"formula": "CrIr", "space_group": "Pmma", "share_of_atoms": 0.5, "formation_energy_eV_per_atom": -0.249, "structure_is_by_analogy": true}, {"formula": "Cr", "share_of_atoms": 0.25}, {"formula": "Ni", "share_of_atoms": 0.25}], "energy_above_that_mixture_meV_per_atom": -13}, "structure": {"cell": {"a": 3.684, "c": 3.705}, "sites": [["Cr", "2e", 0, 0.5, 0.5], ["Ni", "1a", 0, 0, 0], ["Ir", "1c", 0.5, 0.5, 0]], "relaxed_in": "r²SCAN", "before_relaxation": {"source": "a calculated one from the Alexandria database", "space_group": "P4/mmm", "cell": {"a": 3.657, "c": 3.725}, "sites": [["Cr", "2e", 0, 0.5, 0.5], ["Ni", "1a", 0, 0, 0], ["Ir", "1c", 0.5, 0.5, 0]]}}, "run_times": {"relaxation_and_ground_state": ["The learned potential PET-OMat, first guess at the structure, which DFT may not use (4 atoms): 10 s on 4 vCPUs (AMD EPYC).", "r²SCAN single point, 26 runs: from 6 s (4 atoms, 896 k-points, light settings) to 40 s (16 atoms, 224 k-points, spin-polarised, light settings) on 4 vCPUs (AMD EPYC), summing to 7.4 min.", "r²SCAN relaxation, 3 runs (4 atoms, spin-polarised): from 20 s (768 k-points, 5 steps) to 21 s (686 k-points, 7 steps) on 4 vCPUs (AMD EPYC), summing to 61 s.", "r²SCAN relaxation, 9 runs (spin-polarised): from 8 s (8 atoms, 7×7×7 k-mesh, 2 steps) to 36 s (4 atoms, 4,356 k-points, 7 steps) on 16 vCPUs (AMD EPYC), summing to 3.3 min.", "r²SCAN single point, 2 runs (4 atoms, spin-polarised, light settings): 24 s (810 k-points) and 28 s (864 k-points) on 4 vCPUs (AMD EPYC).", "r²SCAN single point with band energies (4 atoms, 4,056 k-points, bands at 670 k-points, spin-polarised): 18 s on 16 vCPUs (AMD EPYC).", "r²SCAN single point with density of states (4 atoms, 2,662 k-points, spin-polarised): 16 s on 16 vCPUs (AMD EPYC).", "r²SCAN+SOC single point with density of states (4 atoms, 2,662 k-points): 24 s on 16 vCPUs (AMD EPYC).", "Together these used 1.8 vCPU-hours."]}}